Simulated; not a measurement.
{"formula": "Mn2VAl", "space_group": "Fm-3m", "property": "cell", "units": {"volume": "Å³ per atom", "a": "Å"}, "notes": ["A calculated cell leaves out zero-point and thermal expansion, unless its method names them.", "The starting structure is a calculated one from the Materials Project, with 4 atoms in the primitive cell.", "Each ground state has the lowest of a few collinear magnetic orders, which needn't be the real crystal's.", "A method without structure_from relaxed the crystal itself. Its time sums all of its runs on this crystal, with any search of magnetic orders. A method with structure_from starts from that ground state, whose runs its time leaves out, and so does one with relaxed_again_from, which then relaxes the crystal by its own method. Runs on elements and free atoms, which many crystals share, are mostly left out too. Machines differ, so like runs' times can differ severalfold. K-points are counted before symmetry."], "calculated": {"learned potentials": [{"method": "MACE-MPA-0 (a learned potential that was trained on PBE), at its own relaxed structure and not DFT's", "program": "UPET 0.3.1; MACE 0.3.16; ASE 3.30", "calculation": "a look by learned potentials", "values": {"volume": 12.17}, "vCPU_hours": 0.53, "longest_run": "The learned potentials MACE-MPA-0, PET-MAD, PET-OMat and PET-OMATPES, relaxation in each (16 atoms): 52 s on 4 vCPUs (AMD EPYC)", "time_is_shared_with": ["PET-OMATPES", "PET-OMat"]}, {"method": "PET-OMat (a learned potential that was trained on PBE), at its own relaxed structure and not DFT's", "program": "UPET 0.3.1; MACE 0.3.16; ASE 3.30", "calculation": "a look by learned potentials", "values": {"volume": 12.3}, "vCPU_hours": 0.53, "longest_run": "The learned potentials MACE-MPA-0, PET-MAD, PET-OMat and PET-OMATPES, relaxation in each (16 atoms): 52 s on 4 vCPUs (AMD EPYC)", "time_is_shared_with": ["PET-OMATPES", "MACE-MPA-0"]}, {"method": "PET-OMATPES (a learned potential that was trained on r²SCAN), at its own relaxed structure and not DFT's", "program": "UPET 0.3.1; MACE 0.3.16; ASE 3.30", "calculation": "a look by learned potentials", "values": {"volume": 13.93}, "vCPU_hours": 0.53, "longest_run": "The learned potentials MACE-MPA-0, PET-MAD, PET-OMat and PET-OMATPES, relaxation in each (16 atoms): 52 s on 4 vCPUs (AMD EPYC)", "time_is_shared_with": ["PET-OMat", "MACE-MPA-0"]}], "the local density approximation": [{"method": "LDA", "program": "our DFT code", "values": {"volume": 11.44, "a": 5.678}, "magnetic_order": "ferrimagnetic", "vCPU_hours": 0.34, "longest_run": "Our DFT code, LDA single point (8 atoms, 432 k-points, spin-polarised, light settings): 56 s on 4 vCPUs (AMD EPYC)"}], "GGAs": [{"method": "AM05", "program": "VASP 6.6.1", "values": {"volume": 11.8, "a": 5.737}, "magnetic_order": "ferrimagnetic"}, {"method": "BLYP", "program": "our DFT code", "values": {"volume": 12.64, "a": 5.87}, "magnetic_order": "ferrimagnetic", "vCPU_hours": 0.43, "longest_run": "Our DFT code, BLYP single point (8 atoms, 432 k-points, spin-polarised, light settings): 46 s on 16 vCPUs (Intel Xeon)"}, {"method": "PBE", "program": "VASP 6.6.1", "values": {"volume": 12.28, "a": 5.813}, "magnetic_order": "ferrimagnetic"}, {"method": "PBE", "program": "our DFT code", "values": {"volume": 12.27, "a": 5.812}, "magnetic_order": "ferrimagnetic", "vCPU_hours": 0.24, "longest_run": "Our DFT code, PBE single point (4 atoms, 8×8×8 k-mesh, spin-polarised, light settings): 17 s on 4 vCPUs (Intel Xeon)"}, {"method": "PBEsol", "program": "our DFT code", "values": {"volume": 11.83, "a": 5.741}, "magnetic_order": "ferrimagnetic", "vCPU_hours": 0.29, "longest_run": "Our DFT code, PBEsol single point (8 atoms, 432 k-points, spin-polarised, light settings): 19 s on 16 vCPUs (AMD EPYC)"}, {"method": "PBEsol", "program": "VASP 6.6.1", "values": {"volume": 11.84, "a": 5.743}, "magnetic_order": "ferrimagnetic"}, {"method": "revPBE", "program": "our DFT code", "values": {"volume": 12.5, "a": 5.849}, "magnetic_order": "ferrimagnetic", "vCPU_hours": 0.45, "longest_run": "Our DFT code, revPBE single point (8 atoms, 864 k-points, spin-polarised): 42 s on 4 vCPUs (Intel Xeon)"}, {"method": "RPBE", "program": "our DFT code", "values": {"volume": 12.6, "a": 5.863}, "magnetic_order": "ferrimagnetic", "vCPU_hours": 0.94, "longest_run": "Our DFT code, RPBE single point (8 atoms, 864 k-points, spin-polarised): 1.9 min on 16 vCPUs (AMD EPYC)"}], "GGAs with dispersion forces": [{"method": "BEEF-vdW", "program": "VASP 6.6.1", "values": {"volume": 12.37, "a": 5.828}, "magnetic_order": "ferrimagnetic"}, {"method": "optB86b-vdW", "program": "VASP 6.6.1", "values": {"volume": 12.02, "a": 5.772}, "magnetic_order": "ferrimagnetic"}, {"method": "optB88-vdW", "program": "VASP 6.6.1", "values": {"volume": 12.16, "a": 5.794}, "magnetic_order": "ferrimagnetic"}, {"method": "PBE+D3", "program": "our DFT code", "values": {"volume": 11.88, "a": 5.749}, "magnetic_order": "ferrimagnetic", "vCPU_hours": 0.26, "longest_run": "Our DFT code, PBE+D3 single point (8 atoms, 864 k-points, spin-polarised): 19 s on 4 vCPUs (Intel Xeon)"}, {"method": "rev-vdW-DF2", "program": "VASP 6.6.1", "values": {"volume": 12.03, "a": 5.774}, "magnetic_order": "ferrimagnetic"}, {"method": "revPBE+D3", "program": "our DFT code", "values": {"volume": 11.74, "a": 5.728}, "magnetic_order": "ferrimagnetic", "vCPU_hours": 0.3, "longest_run": "Our DFT code, revPBE+D3 single point (8 atoms, 432 k-points, spin-polarised, light settings): 23 s on 16 vCPUs (AMD EPYC)"}, {"method": "rVV10", "program": "VASP 6.6.1", "values": {"volume": 12.35, "a": 5.825}, "magnetic_order": "ferrimagnetic"}, {"method": "vdW-DF-cx", "program": "VASP 6.6.1", "values": {"volume": 11.91, "a": 5.754}, "magnetic_order": "ferrimagnetic"}, {"method": "vdW-DF2", "program": "VASP 6.6.1", "values": {"volume": 12.81, "a": 5.896}, "magnetic_order": "ferrimagnetic"}, {"method": "vdW-DF3-opt2", "program": "VASP 6.6.1", "values": {"volume": 11.98, "a": 5.767}, "magnetic_order": "ferrimagnetic"}], "meta-GGAs": [{"method": "LAK", "program": "VASP 6.6.1", "values": {"volume": 14.72, "a": 6.176}, "magnetic_order": "ferrimagnetic"}, {"method": "MS2", "program": "VASP 6.6.1", "notes": ["In our tests on magnetic metals, MS2's runs in VASP on one structure settled in states up to 0.17 eV per atom apart."], "values": {"volume": 12.12, "a": 5.788}, "magnetic_order": "ferrimagnetic"}, {"method": "OFR2", "program": "VASP 6.6.1", "values": {"volume": 12.12, "a": 5.788}, "magnetic_order": "ferrimagnetic"}, {"method": "revTPSS", "program": "VASP 6.6.1", "values": {"volume": 11.96, "a": 5.762}, "magnetic_order": "ferrimagnetic"}, {"method": "r²SCAN", "program": "our DFT code", "values": {"volume": 13.87, "a": 6.055}, "magnetic_order": "ferrimagnetic", "vCPU_hours": 0.23, "longest_run": "Our DFT code, r²SCAN single point (8 atoms, 256 k-points, spin-polarised, light settings): 17 s on 4 vCPUs (Intel Xeon)"}, {"method": "r²SCAN", "program": "VASP 6.6.1", "values": {"volume": 13.9, "a": 6.058}, "magnetic_order": "ferrimagnetic"}, {"method": "r²SCAN", "program": "ABINIT 10.8.3", "values": {"volume": 13.94, "a": 6.065}, "magnetic_order": "ferrimagnetic"}, {"method": "r²SCAN+D3", "program": "our DFT code", "values": {"volume": 13.59, "a": 6.014}, "magnetic_order": "ferrimagnetic", "vCPU_hours": 0.51, "longest_run": "Our DFT code, r²SCAN+D3 single point (8 atoms, 864 k-points, spin-polarised): 24 s on 4 vCPUs (Intel Xeon)"}, {"method": "r²SCAN+D4", "program": "our DFT code", "values": {"volume": 13.72, "a": 6.033}, "magnetic_order": "ferrimagnetic", "vCPU_hours": 0.21, "longest_run": "Our DFT code, r²SCAN+D4 single point (4 atoms, 6×6×6 k-mesh, spin-polarised): 19 s on 4 vCPUs (Intel Xeon)"}, {"method": "r²SCAN+rVV10", "program": "our DFT code", "values": {"volume": 13.72, "a": 6.032}, "magnetic_order": "ferrimagnetic", "vCPU_hours": 0.24, "longest_run": "Our DFT code, r²SCAN+rVV10 single point (8 atoms, 256 k-points, spin-polarised, light settings): 20 s on 4 vCPUs (Intel Xeon)"}], "hybrid functionals": [{"method": "B3LYP", "program": "our DFT code", "values": {"volume": 15.04, "a": 6.22}, "magnetic_order": "ferrimagnetic", "vCPU_hours": 2.9, "longest_run": "Our DFT code, B3LYP relaxation (4 atoms, 432 k-points, spin-polarised, 6 steps): 7.2 min on 16 vCPUs (AMD EPYC)"}, {"method": "HSE06", "program": "our DFT code", "values": {"volume": 15.16, "a": 6.236}, "magnetic_order": "ferrimagnetic", "vCPU_hours": 1.7, "longest_run": "Our DFT code, HSE06 relaxation (4 atoms, 432 k-points, spin-polarised, 5 steps): 3.9 min on 16 vCPUs (AMD EPYC)"}, {"method": "HSE06+D3", "program": "our DFT code", "values": {"volume": 14.26, "a": 6.111}, "magnetic_order": "ferrimagnetic", "vCPU_hours": 1.2, "longest_run": "Our DFT code, HSE06+D3 relaxation (4 atoms, 432 k-points, spin-polarised, 4 steps): 1.8 min on 16 vCPUs (AMD EPYC)"}, {"method": "HSEsol", "program": "our DFT code", "values": {"volume": 14.53, "a": 6.149}, "magnetic_order": "ferrimagnetic", "vCPU_hours": 2.5, "longest_run": "Our DFT code, HSEsol relaxation (4 atoms, 432 k-points, spin-polarised, 6 steps): 6.5 min on 16 vCPUs (AMD EPYC)"}, {"method": "PBE0", "program": "our DFT code", "values": {"volume": 15.1, "a": 6.228}, "magnetic_order": "ferrimagnetic", "vCPU_hours": 1.7, "longest_run": "Our DFT code, PBE0 relaxation (4 atoms, 432 k-points, spin-polarised, 6 steps): 2.8 min on 16 vCPUs (AMD EPYC)"}, {"method": "r²SCAN0", "program": "our DFT code", "values": {"volume": 15.43, "a": 6.273}, "magnetic_order": "ferrimagnetic", "vCPU_hours": 2.1, "longest_run": "Our DFT code, r²SCAN0 relaxation (4 atoms, 432 k-points, spin-polarised, 6 steps): 2.9 min on 16 vCPUs (AMD EPYC)"}, {"method": "r²SCANh", "program": "our DFT code", "values": {"volume": 14.47, "a": 6.141}, "magnetic_order": "ferrimagnetic", "vCPU_hours": 1.4, "longest_run": "Our DFT code, r²SCANh relaxation (4 atoms, 432 k-points, spin-polarised, 4 steps): 3.5 min on 16 vCPUs (Intel Xeon)"}]}, "without_a_value": [{"methods": ["PBE+U in our DFT code"], "why": "Our set-up doesn't run it: PBE+U's Hubbard U and elements' energies were fitted to oxides, and don't hold in an alloy."}, {"methods": ["r²SCAN-L in VASP"], "why": "Our set-up doesn't run it."}]}